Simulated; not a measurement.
{"formula": "ScSbO3", "space_group": "R3m", "property": "elastic stiffness", "method": {"name": "r²SCAN, from the stresses under strains of about 1% with the atoms relaxed, at 0 K", "program": "dft", "known_error": "In our tests of r²SCAN on semiconductors and insulators without moments, the bulk modulus was typically 6% from the measured one (167 crystals), and the shear modulus 4%, mostly too high (57)."}, "notes": ["The constants are the independent ones, in Voigt's notation, with x along a and y in the plane of a and b.", "The first three moduli are a polycrystal's, as Hill's means of Reuss's and Voigt's bounds, and they give the sound speeds and the Debye temperature. The hydrostatic bulk modulus is a single crystal's, in the limit of zero pressure. The minimum conductivity is Cahill's estimate of what vibrations alone would carry in the same solid fully disordered, at high temperature, and isn't the crystal's.", "An elastically stable crystal can still have unstable vibrations.", "The values leave out spin–orbit coupling.", "The remaining notes are on the crystal's structure and ground state.", "The gap in r²SCAN is typically 20 to 30% too narrow, by our tests."], "structure": {"cell": {"a": 5.857, "c": 7.466}, "sites": [["Sc", "3a", 0, 0, 0], ["Sb", "3a", 0, 0, 0.3939], ["O", "9b", 0.182, 0.818, 0.8879]], "relaxed_in": "r²SCAN", "starting_structure": "a calculated one from the Alexandria database"}, "values": {"bulk_modulus_GPa": 87.8, "shear_modulus_GPa": 36.0, "young_modulus_GPa": 95.0, "poisson_ratio": 0.32, "elastically_stable": true, "elastic_constants_GPa": {"C11": 187, "C12": 96.1, "C13": 43.7, "C33": 105, "C44": 24.7, "C14": -5.9}, "density_g_per_cm3": 4.82, "hydrostatic_bulk_modulus_GPa": 81.5, "bulk_modulus_bounds_GPa": [81.5, 94.1], "shear_modulus_bounds_GPa": [33.3, 38.7], "universal_anisotropy_index": 0.98, "bulk_over_shear_modulus": 2.44, "young_moduli_along_x_y_z_GPa": [130, 130, 91.9], "linear_compressibilities_along_x_y_z_per_TPa": [2.37, 2.37, 7.52], "longitudinal_sound_speed_km_per_s": 5.31, "transverse_sound_speed_km_per_s": 2.73, "mean_sound_speed_km_per_s": 3.06, "debye_temperature_K": 371, "minimum_lattice_thermal_conductivity_W_per_m_K": 0.99}, "ground_state": {"method": "r²SCAN", "program": "dft", "energy_above_hull_meV_per_atom": 67, "magnetic_order": "none"}, "run_times": {"this_property": ["r²SCAN relaxation in a fixed cell for the elastic constants, 5 runs (5 atoms, 256 k-points): from 9 s (1 step) to 39 s (5 steps) on 4 vCPUs (Intel Xeon), summing to 2.6 min."]}}